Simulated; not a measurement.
{"film": "amorphous In–Ga–Sn oxide (In:Ga:Sn = 4:1:1)", "defect": "one H in an oxygen vacancy", "series": "Single H atoms in oxygen vacancies in amorphous In–Ga–Sn oxide (In:Ga:Sn = 4:1:1), from site to site", "method": "Plane-wave PAW DFT in our DFT code, at the one k-point (¼, ¼, ¼) and at the film's own fixed lattice. r²SCAN found the structures, with the middle of a smooth cutoff at 330 eV in the searches and then at 540 eV. HSE06, DD-PBE0 and HISS are single points at those structures, at 510 eV. DD-PBE0 has 1/ε∞ = 0.254 of exact exchange, by the film's calculated ε∞, and HISS is a double range-separated hybrid. An even number of electrons was relaxed without spin, and then tested for a lower magnetic state in r²SCAN, but in the hybrids only at saddles with a narrow gap. \"HSE06, relaxed\" is no single point, but has each structure converged again in HSE06. At each charge DFT relaxed starting structures about the site, and for a full shell that stayed there a learned potential proposed more. The lowest form at the site was taken, which needn't be the lowest in the cell. Where hops were searched, it then settled, step by step, into any lower minimum that it reaches with its electrons kept, either over less than 0.2 eV or, if that minimum is no hop away, by a way no higher than its lowest hop. Values are for the settled form unless they say otherwise. Only forms with the H on metal were searched, and a hydroxyl beside trapped electrons may lie lower, as one did by 1.1 eV in r²SCAN in a cell of amorphous SnO₂. Further electrons count as the defect's if a metal within 4.2 Å of the H has a good share of them, so their trap may be a new bond beside it. Some starts at −1 moved metals, an O or the H by 1 to 3 Å to make room for one, and how fast such a form arises is unknown. The learned potential followed up only the first round of those starts, and only where that gave a new or lower form. A formation energy has the Fermi level at the conduction edge, counts O from ½O₂ and H from ½H₂ at rest, and has Kumagai and Oba's correction for a charge's images. A level (q/q′) is the Fermi level at which those charges tie. Levels are counted from the same method's conduction edge in the perfect cell, with its atoms at rest, so a negative one is in the gap and a positive one in the band. That edge is at Γ, from a 2×2×2 mesh. Electrons that spread over more than a quarter of the atoms are the band's, and give no value. Atoms' shares and charges, lengths and harmonic wavenumbers are r²SCAN's. A free energy adds the ideal gas and three modes for each atom that comes or goes, and no other change in the film's vibrations or edges. To see whether the glass itself had relaxed, each full shell's form was undone, with any missing O put back in the best of up to 25 holes. A form one hop away wasn't, and may include such a gain. It's the end of one of the lowest few hops, and others may end lower. A metal counts as bonded to O and to H within 2.65 and 2.45 Å for In, 2.35 and 2.2 Å for Ga and 2.6 and 2.35 Å for Sn. A bond to O is broken or made if it passes that by 0.15 Å on both sides. Coordinates are in Å from the O, the vacant site, the H or the middle of two H.", "film's_making": "The film is modelled by 6 cubic and periodic cells of 155 atoms, with no surface and no hydrogen of their own. They're fully oxidised (In at +3, Ga at +3, Sn at +4), so no cation dopes them, and they have no carriers. A learned potential cooled each from a melt, at 30 K/ps from 1,900 to 700 K, at no pressure. Its cations began mixed at random, and cells so small can't show whether they would separate. r²SCAN relaxed the cells to zero pressure, though a cube keeps a shear stress, mostly of 1 to 2 GPa, and aged them: it put a vacancy (neutral, and +2) or a proton at each O, or a hydride beside each metal atom, relaxed, undid that and relaxed again, and kept forms that were over 0.04 eV lower with no O–O or metal–metal bond. A wider search can still find lower ones. A sputtered or ALD film isn't made so, and its structure may differ.", "known_errors": "A random sample of defects was repeated, across some tens of amorphous oxides of In or Sn with various other cations. At the same structures, 34 r²SCAN levels differed in VASP by 0.03 eV, and 70 formation energies by 0.05 (root mean squares; 2 and 4% of the gap). From each method's conduction edge, 136 levels lay on average 0.53 eV higher in r²SCAN than in the RPA with G₀W₀'s edge, and 0.38 higher in HSE06 (20 and 14% of G₀W₀'s gap). DD-PBE0's and HISS's differed from the RPA's by 2 and 4% of it (root mean squares), though their gaps are 19 and 23% wider. None of those was a one-electron level, or that of a hydroxyl's own search. The following tests are of the same methods in amorphous In–Ga–Zn oxides, and not in this film. At 34 sites r²SCAN's search was repeated with twice the effort and another seed. Of their 60 forms, 49 kept their energy within 0.05 eV. Seven came out lower, by up to 0.4 eV (about 30% of r²SCAN's gap), and four higher, by up to 0.75. Forms in five compositions were relaxed again in cells eight times as large, in r²SCAN at the lower cutoff and with no new search. Some bare vacancies then gave their electrons to the band, and fell by 0.4 to 1.5 eV (30% of r²SCAN's gap or more), so the small cell can hold forms that a film wouldn't. They were all three neutral ones whose filled level lay within 0.3 eV of the conduction edge, three of 13 from there to 0.7, and seven of nine at +1 within 0.6, but none of 13 deeper forms. With electrons kept at the defect, 39 levels moved by 0.05 eV (root mean square; 4% of that gap), and 81 formation energies by 0.06, but 20 others, in which more than five atoms move over 0.5 Å, by 0.18 (15%). Those tests were made before starts that rearrange the film were added at −1. With about twice the starts, that form's energy then stayed within 0.05 eV at 11 of 16 sites, fell at two, by up to 0.7 eV (about half of r²SCAN's gap), and rose at three, by up to 0.5. In cells eight times as large, 20 forms with two electrons trapped beside one H were relaxed again too. Five of the nine whose filled level lay over r²SCAN's conduction edge or within 0.3 eV of it gave them to the band, but none of 11 deeper ones. With their electrons kept, their levels moved by 0.05 eV (root mean square; 3% of r²SCAN's gap).", "lab_check": "Nothing that this method gives for defects in this film has been checked against measurements. Against six measured amorphous oxides with Sn or Mg, HSE06's gaps were on average 31% too narrow, and HISS's and DD-PBE0's 12 and 15% off (root mean squares). What follows is of the same method in oxides of In, Ga and Zn alone. We found no measured thermodynamic level or formation energy of this defect in an amorphous film, so those and their trends with composition are unchecked. In crystalline ZnO, r²SCAN makes H on an O site a shallow donor, as is observed. Five of hydrogen's harmonic wavenumbers in crystalline ZnO and In₂O₃ were 5.3% from measured ones in r²SCAN (root mean square, with the stretches' anharmonicity taken out), which just misses our bar of 5%. This defect's two were 8% low and 5% high. HSE06's gap of amorphous InGaZnO₄ is 21% under measured ones, and DD-PBE0's and HISS's are 8 to 9% over.", "cell": {"atoms": "In40 Ga10 Sn10 O95", "side_Å": 12.5, "film's_density_g/cm³": 6.61}, "site": "cell 3, site 149 (In3Sn), an O that was chosen at random, apart from its cell's others", "that_O_in_the_perfect_film": {"its_metals_(and_how_many_O_each_has)": "In at 2.08 Å (5 O), In at 2.09 Å (6 O), In at 2.16 Å (6 O), Sn at 2.50 Å (7 O)", "Bader_charge_e": -1.26, "electron's_potential_energy_over_the_mean_at_O_eV": -0.28, "atoms_within_3.5_Å_xyz": "O 0.00 0.00 0.00; In 0.93 -1.57 -1.00; In 0.82 1.88 0.43; In 0.13 -0.90 1.96; Sn -2.46 0.45 0.13; O -0.28 -2.63 0.60; O -1.86 -0.06 2.08; O -1.60 2.28 0.40; O 1.02 1.07 2.49; O 2.63 -0.93 1.12; O -2.19 0.96 -1.89; O -2.61 -1.45 -0.68; O 0.55 2.61 -1.61; O -0.22 -1.79 -2.73"}, "cell's_gap_eV": {"r²SCAN": 1.24, "HSE06": 2.2, "DD-PBE0": 2.93, "HISS": 3.17, "HSE06, relaxed": 2.28}, "calculated_static_permittivity_in_the_correction": 15.8, "charges": [{"charge": "+1", "starting_structures": "28", "hydrogen_is": "H on metal", "hydrogen": [{"nearest_O_Å": 2.712, "its_metals": "In at 1.87 Å (5 O), In at 1.97 Å (5 O)", "Bader_charge_e": -0.46}], "from_the_chosen_site_Å": 0.41, "film's_change": {"furthest_move": "O by 0.95 Å", "move_over_0.5_Å": "1 O", "bonds_broken": "1 Ga–O", "bonds_made": "1 Sn–O"}, "atoms_within_3.5_Å_xyz": "H 0.00 0.00 0.00; In 0.68 -1.58 -0.74; In 0.37 1.82 0.65; In -0.15 -1.06 2.24; O 2.09 -1.05 1.38; O -0.59 -2.61 0.79; O 0.13 2.50 -1.38; O 0.57 0.97 2.68; O -1.94 2.10 0.60; O -2.13 -0.37 2.03; O -0.56 -1.79 -2.42; Sn -3.10 0.42 0.38; O 2.53 1.89 0.86; O -2.78 0.93 -1.67; O -3.01 -1.50 -0.50; O 2.93 0.96 -1.59", "H's_wavenumbers_cm⁻¹": [1458, 747, 650], "formation_energy_eV": {"r²SCAN": 2.97, "HSE06": 2.89, "DD-PBE0": 3.22, "HISS": 3.51, "HSE06, relaxed": 2.98}, "of_which_the_images'_correction_in_r²SCAN_eV": 0.1, "a_lower_form_one_hop_away": {"hop": "from H on metal to a hydroxyl", "barrier_in_r²SCAN_eV": 0.97, "formation_energy_eV": {"r²SCAN": 2.52, "HSE06": 2.3, "DD-PBE0": 2.64, "HISS": 3.05}}, "to_add_for_a_free_energy_eV": {"for its H, against 0.05 bar of H₂": {"100 °C": 0.29, "250 °C": 0.41}, "note": "Those two gases can't be in equilibrium together. In H₂, water sets a far lower potential for O, which wasn't calculated."}}, {"charge": "0", "starting_structures": "4, of which 3 gave electrons to the conduction band", "hydrogen_is": "H on metal", "hydrogen": [{"nearest_O_Å": 2.598, "its_metals": "In at 2.01 Å (4 O), In at 2.09 Å (5 O), In at 2.37 Å (5 O)", "Bader_charge_e": -0.47}], "trapped_electrons": {"of_the_highest_filled_level": "In with 4 O has 22% (and gains 0.41 e), In with 4 O has 14% (and gains 0.44 e)", "closest_of_those_metals": "In–In at 2.76 Å, against 5.42 in the perfect film"}, "from_the_chosen_site_Å": 0.59, "film's_change": {"furthest_move": "In by 3.16 Å", "move_over_0.5_Å": "3 In and 5 O", "bonds_broken": "6 In–O and 1 Ga–O", "bonds_made": "4 In–O"}, "trapped_electrons'_Kohn–Sham_level_eV": {"r²SCAN": -0.09, "HSE06": -0.67, "DD-PBE0": -1.37, "HISS": -1.35, "HSE06, relaxed": -0.7}, "formation_energy_eV": {"r²SCAN": 7.12, "HSE06": 6.68, "DD-PBE0": 6.7, "HISS": 6.86, "HSE06, relaxed": 6.73}}, {"charge": "−1", "starting_structures": "77, of which 50 gave electrons to the conduction band, 7 trapped their charge elsewhere in the film and 2 went to another place or bonding", "hydrogen_is": "H on metal", "hydrogen": [{"nearest_O_Å": 2.478, "its_metals": "Sn at 1.75 Å (5 O), In at 1.98 Å (5 O)", "Bader_charge_e": -0.46}], "trapped_electrons": {"of_the_highest_filled_level": "In with 4 O has 25% (and gains 0.73 e), In with 4 O has 13% (and gains 0.39 e)", "closest_of_those_metals": "In–In at 3.03 Å, against 3.73 in the perfect film"}, "from_the_chosen_site_Å": 1.38, "film's_change": {"furthest_move": "O by 1.19 Å", "move_over_0.5_Å": "3 O, 2 In and 1 Sn", "bonds_broken": "3 In–O and 1 Sn–O", "bonds_made": "2 In–O and 1 Sn–O"}, "atoms_within_3.5_Å_xyz": "H 0.00 0.00 0.00; Sn -1.46 0.69 -0.69; In 0.87 -0.92 1.52; O 0.87 -2.32 -0.16; O -0.41 0.50 2.46; O -1.57 -1.29 -1.54; O -0.59 2.51 -0.37; In 2.16 1.80 -0.43; O 2.17 0.95 1.60; O -2.83 -0.19 0.65; In 2.26 -1.01 -1.58; O -1.13 1.16 -2.66; In -1.25 -2.86 -0.22; O -1.11 -2.30 1.86; Sn -2.22 -0.56 2.57", "H's_wavenumbers_cm⁻¹": [1822, 801, 707], "trapped_electrons'_Kohn–Sham_level_eV": {"r²SCAN": 0.03, "HSE06": -0.47, "DD-PBE0": -1.15, "HISS": -0.98}, "formation_energy_eV": {"r²SCAN": 5.47, "HSE06": 5.24, "DD-PBE0": 4.95, "HISS": 5.38}, "of_which_the_images'_correction_in_r²SCAN_eV": 0.1, "to_add_for_a_free_energy_eV": {"note": "Those two gases can't be in equilibrium together. In H₂, water sets a far lower potential for O, which wasn't calculated."}}], "level_(+1/−1)_from_the_conduction_edge_eV": {"r²SCAN": 1.25, "HSE06": 1.18, "DD-PBE0": 0.86, "HISS": 0.94}, "that_level_with_the_lower_forms_one_hop_away_eV": {"r²SCAN": 1.47, "HSE06": 1.47, "DD-PBE0": 1.15, "HISS": 1.17}, "stable_charge_at_the_conduction_edge,_before_any_hop": {"r²SCAN": "+1", "HSE06": "+1", "DD-PBE0": "+1", "HISS": "+1"}, "those_methods_agree_on_it": true, "formation_energy_of_this_site's_vacancy_with_no_H,_before_any_settling_elsewhere,_by_charge_eV": {"+2": {"r²SCAN": 3.64, "HSE06": 3.73, "DD-PBE0": 4.39, "HISS": 4.94, "HSE06, relaxed": 3.82}, "0": {"r²SCAN": 3.39, "HSE06": 3.12, "DD-PBE0": 3.14, "HISS": 3.56, "HSE06, relaxed": 3.17}}, "energy_of_filling_it_from_H₂,_for_each_H,_with_electrons_at_the_conduction_edge_eV": {"from charge 0 to +1": {"r²SCAN": -0.42, "HSE06": -0.23, "DD-PBE0": 0.07, "HISS": -0.05, "HSE06, relaxed": -0.19}, "from charge +2 to +1": {"r²SCAN": -0.67, "HSE06": -0.84, "DD-PBE0": -1.18, "HISS": -1.43, "HSE06, relaxed": -0.84}}, "notes": ["At charge 0, in r²SCAN, the highest filled level lies over the conduction edge or within 0.6 eV of it, so in a larger cell the band may take its electrons.", "At charge 0, the program warns of unconfirmed_state in HSE06, DD-PBE0 and relaxed HSE06.", "At charge 0, the form given is a separate and much higher structure, and not the lowest charge's form with one electron fewer, so no level is taken from it.", "At charge −1, in r²SCAN, the highest filled level lies over the conduction edge or within 0.3 eV of it, so in a larger cell the band may take its electrons.", "At charge −1, relaxing in HSE06 led to another structure, with a move of 0.8 Å, so that has no value.", "At charge −1, a start whose charge was trapped further off, and so doesn't count as this defect's, lay 0.7 eV lower in the search.", "At charge −1, a start in which the vacancy or its H went to another place or bonding lay 0.4 eV lower in the search."], "note_on_the_runs": "A run of rough relaxations has up to four, with the time of all and the steps of the longest.", "run_times": ["rough r²SCAN relaxations of a search, in our DFT code, 42 runs (155 atoms): 56 to 1,781 s each on 4 vCPUs (AMD EPYC, Intel Xeon).", "relaxations with a learned potential, and not DFT, 2 runs (155 atoms): 8 s each on one shared H100.", "r²SCAN relaxation and single point, in our DFT code, 5 runs (155 atoms): 149 to 1,642 s each on 8 vCPUs (AMD EPYC, Intel Xeon).", "single points in HSE06, DD-PBE0, HISS, with the search for lower states, in our DFT code, 4 runs (155 atoms): 39 to 179 s each on one H100.", "HSE06 relaxation and single point, in our DFT code, 4 runs (155 atoms): 24 to 71 s each on one H100.", "r²SCAN force constants by finite differences, in our DFT code, 3 runs (155 atoms): 201 to 222 s each on 8 vCPUs (AMD EPYC).", "the molecule O₂ in each method, in our DFT code (2 atoms): 59 s on one H200.", "the molecule H₂ in each method, in our DFT code (2 atoms): 42 s on one H200.", "single points in r²SCAN, HSE06, DD-PBE0, HISS, with the search for lower states, in our DFT code (155 atoms): 107 s on one H100.", "single points in HSE06, with the search for lower states, in our DFT code (155 atoms): 37 s on one H100."]}